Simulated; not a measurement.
{"material": "amorphous SiO₂/largely crystalline HfO₂ with an oxide layer of 75% V and 25% Nb", "family": "dipole layers between amorphous silica and largely crystalline hafnia", "design": {"dopant": "V", "codopant": "Nb", "share": 25}, "added_cations_1e14_per_cm2": {"Nb": 1.81, "V": 5.44}, "method": "Learned potentials made this structure. NEP89 quenched the two films, and PET-MAD relaxed them, and then, with every mass set to 25 u, melted the middle of the stack at 5000 K, held it at 3200 K for 4.5 ps, cooled it to 1400 K in 9 ps and then to 100 K, and relaxed it. r²SCAN at 500 eV (PAW, Γ point, dipole correction) then relaxed it for up to 12 steps, towards 0.12 eV/Å. Atoms tagged 0 stayed where the potentials put them, and those tagged 2 moved as one body. The undoped stacks' and crystalline oxides' values were calculated beforehand in the DFT code, with the same PAW files. A threshold shift is the vacuum step of a blank, which is the same stack with a layer of HfO₂, less this stack's.", "check_against_measurements": "This method missed its check: for six elements, differences between mean shifts were 0.32 V off, where 0.25 was allowed and predicting no change gives 0.44. That supports a large change's direction, and not its size. The other quantities are unchecked. No measured shift was compared for Nb. No measured shift was compared for V.", "limits": "There is no silicon channel, gate metal or fixed charge, and the layer was put at the interface by hand. The potentials have no explicit long-range electrostatics. PET-MAD's energies favour large dipoles more than r²SCAN's do, so it probably exaggerates differences between layers. The slab's free faces can set its gap. The melt's height is fixed by an assumed volume for each oxide, which the added thickness mostly repeats.", "note": "This is one small glass. Its step scatters from glass to glass by 0.6 to 1.2 V, depending on the layer, so only the mean of many is a prediction. A state's shares are as the DFT code divides it among the atoms, and another division would give other shares.", "zero_of_the_shifts": "The blank only adds HfO₂ to HfO₂, which should shift nothing, yet its vacuum step lies 0.26 ± 0.05 V from that of the stack with no layer, for an unknown cause. So the zero of these shifts is unsure by about that much, and those from the blank were mostly more negative than the measured ones.", "threshold_shift_of_all_cells_V": {"mean": -0.271, "standard_error": 0.072, "cells": 125, "mean_from_the_stack_with_no_layer": -0.012}, "r2SCAN": {"vacuum_step_hafnia_less_silica_eV": -1.004, "slab_gap_eV": 1.724, "highest_filled_state_shares": {"Si": 0.0, "O": 0.94, "Hf": 0.05, "V": 0.0, "Nb": 0.0}, "lowest_empty_state_shares": {"Si": 0.0, "O": 0.23, "Hf": 0.02, "V": 0.74, "Nb": 0.01}, "threshold_shift_V": -0.828, "largest_force_left_eV_per_angstrom": 0.101, "dopants": {"Nb": {"effective_coordination_number": 5.17, "oxygen_bond_angstrom": 1.953, "share_of_its_oxygens_on_Si": 0.27, "share_of_its_oxygens_on_Hf": 0.64}, "V": {"effective_coordination_number": 3.97, "oxygen_bond_angstrom": 1.733, "share_of_its_oxygens_on_Si": 0.13, "share_of_its_oxygens_on_Hf": 0.61}}, "Si_O_Si_bridges": 44, "oxygens_on_one_Si": 8, "O_O_bonds": 0}, "structure_from_the_learned_potentials": {"cell_angstrom": [10.5, 10.5, 30.0], "elements": "Si O O O O Si O Si O O O O O O O O Si O O O O Si Si O Si Si Si Si O O O O O O O O O Si O O O Si Si O O O Si O Si Si Si Si O O Si O O O O O O O Si Si O O Si Si O Si O O Hf O O O Hf O O Hf O Hf Hf Hf O O O Hf Hf Hf O O O O O O O O O O O Hf O Hf Hf O O O Hf Hf O Hf O Hf O O O O O Hf Hf O O O O O Hf O O O O Hf Hf O Hf O O O O O O O Hf Hf O V O O O O V O O O O O V V O O V O Nb O O O Nb O O V O O", "tags": "1111100110011010000000000111011101111111110010011001101101101011000000012121111111212112121212121221222211211111112122222122211122122111222212221111111111111111111111111111", "positions_angstrom": [[2.563, 9.666, 10.944], [3.983, 6.122, 10.118], [5.574, 8.852, 18.866], [2.468, 8.05, 11.052], [3.942, 10.312, 10.386], [8.188, 0.898, 6.833], [1.486, 5.811, 5.184], [2.302, 1.461, 12.655], [1.5, 9.436, 14.723], [5.612, 6.841, 7.181], [10.018, 4.666, 8.444], [5.217, 4.175, 11.302], [8.035, 5.26, 12.676], [2.063, 1.444, 7.804], [8.642, 9.108, 10.557], [3.98, 1.221, 5.856], [5.26, 0.381, 6.426], [0.76, 6.857, 7.5], [5.217, 0.581, 8.027], [10.128, 4.132, 5.937], [8.543, 2.496, 7.16], [6.962, 6.324, 7.98], [1.515, 7.2, 6.094], [6.756, 0.891, 6.021], [4.861, 9.972, 9.135], [0.161, 8.717, 14.096], [10.187, 2.209, 10.914], [7.708, 1.512, 12.289], [9.312, 0.175, 5.859], [0.883, 1.912, 11.976], [6.088, 6.648, 11.555], [1.438, 5.867, 9.783], [3.102, 7.544, 6.307], [9.653, 8.418, 15.319], [2.271, 5.574, 12.147], [2.41, 10.35, 12.392], [6.257, 9.448, 9.754], [9.118, 4.074, 12.727], [1.425, 10.229, 9.962], [0.096, 1.85, 9.385], [6.413, 5.477, 9.26], [4.956, 2.856, 12.2], [1.259, 4.335, 5.898], [4.125, 8.691, 8.442], [10.005, 9.499, 12.849], [7.865, 5.227, 7.114], [2.407, 1.551, 6.174], [0.283, 7.24, 18.448], [7.082, 6.551, 12.817], [0.943, 5.465, 8.321], [9.067, 4.085, 7.193], [7.741, 9.168, 9.191], [6.213, 1.894, 11.825], [0.387, 9.993, 7.724], [8.526, 9.261, 12.187], [8.345, 2.706, 13.243], [1.448, 0.438, 5.478], [8.818, 1.358, 11.107], [8.701, 6.342, 16.845], [7.754, 7.709, 8.412], [9.72, 3.74, 11.241], [8.077, 10.421, 8.178], [5.436, 5.571, 10.546], [2.555, 6.454, 10.777], [0.643, 8.482, 5.541], [5.111, 9.277, 6.102], [0.287, 9.986, 6.1], [4.492, 8.036, 6.985], [2.027, 2.975, 5.44], [0.948, 0.635, 8.725], [1.867, 4.512, 7.401], [10.393, 4.596, 13.607], [8.44, 9.743, 23.277], [1.038, 4.372, 18.968], [4.559, 9.736, 24.763], [10.334, 4.016, 16.725], [10.005, 1.103, 20.69], [2.503, 5.762, 17.384], [6.054, 9.737, 21.093], [2.219, 6.104, 19.456], [3.436, 9.776, 21.115], [4.737, 7.971, 20.646], [0.605, 0.982, 24.374], [2.264, 9.837, 19.453], [7.324, 0.994, 22.994], [5.878, 6.359, 20.421], [0.601, 9.518, 20.492], [5.856, 0.989, 24.388], [3.941, 2.803, 15.454], [3.197, 6.227, 23.283], [2.657, 9.601, 17.296], [1.75, 9.729, 24.802], [5.384, 2.317, 16.669], [4.559, 6.231, 24.765], [3.433, 6.282, 21.183], [1.751, 6.227, 24.802], [8.657, 9.829, 21.156], [7.004, 6.243, 24.816], [1.754, 2.728, 24.801], [3.091, 7.962, 19.289], [4.609, 4.487, 22.8], [0.607, 7.98, 24.378], [4.605, 0.984, 22.802], [0.606, 4.48, 24.377], [2.31, 2.754, 19.497], [0.871, 1.095, 18.965], [4.562, 2.739, 24.757], [0.706, 6.239, 20.767], [7.03, 1.584, 17.313], [9.815, 7.805, 20.542], [3.275, 6.533, 14.372], [4.944, 1.186, 20.708], [3.432, 2.622, 21.197], [9.993, 4.457, 20.688], [9.852, 0.994, 22.79], [6.335, 0.914, 19.102], [9.856, 7.988, 22.795], [4.609, 7.979, 22.805], [9.809, 9.743, 24.748], [5.856, 4.489, 24.39], [8.442, 6.243, 23.283], [2.125, 4.303, 15.164], [7.327, 7.991, 22.997], [7.005, 2.741, 24.81], [7.002, 9.741, 24.807], [8.312, 8.258, 19.188], [4.995, 4.636, 20.781], [0.662, 6.461, 15.915], [2.078, 0.98, 22.986], [9.81, 6.238, 24.756], [8.815, 2.705, 21.139], [8.44, 2.744, 23.279], [3.195, 9.73, 23.284], [10.281, 9.441, 17.43], [4.881, 9.427, 17.072], [8.758, 6.175, 21.187], [9.854, 4.491, 22.794], [2.082, 7.978, 22.993], [7.327, 4.496, 22.999], [2.078, 4.479, 22.988], [8.822, 4.511, 19.0], [9.812, 2.739, 24.75], [5.858, 7.987, 24.392], [3.195, 2.731, 23.279], [7.607, 10.469, 12.788], [10.104, 7.392, 16.794], [4.679, 4.829, 15.883], [3.558, 4.465, 19.41], [4.893, 7.674, 16.255], [1.092, 1.078, 16.442], [10.115, 0.557, 17.531], [3.493, 2.239, 11.847], [0.698, 7.316, 13.465], [2.45, 1.711, 14.247], [7.671, 3.575, 16.806], [3.506, 1.014, 19.207], [8.84, 4.614, 17.334], [4.743, 6.319, 15.178], [5.926, 2.913, 20.676], [3.955, 0.44, 15.725], [2.253, 0.032, 15.838], [2.612, 3.054, 17.288], [7.325, 9.759, 19.668], [4.941, 3.12, 13.788], [7.967, 7.888, 12.832], [8.961, 1.159, 16.478], [1.473, 5.667, 13.842], [0.79, 2.74, 20.876], [8.831, 0.688, 18.962], [1.635, 4.429, 16.906], [6.166, 6.412, 14.144], [6.577, 10.269, 16.673]]}, "structure_after_r2SCAN": {"cell_angstrom": [10.5, 10.5, 30.0], "elements": "Si O O O O Si O Si O O O O O O O O Si O O O O Si Si O Si Si Si Si O O O O O O O O O Si O O O Si Si O O O Si O Si Si Si Si O O Si O O O O O O O Si Si O O Si Si O Si O O Hf O O O Hf O O Hf O Hf Hf Hf O O O Hf Hf Hf O O O O O O O O O O O Hf O Hf Hf O O O Hf Hf O Hf O Hf O O O O O Hf Hf O O O O O Hf O O O O Hf Hf O Hf O O O O O O O Hf Hf O V O O O O V O O O O O V V O O V O Nb O O O Nb O O V O O", "tags": "1111100110011010000000000111011101111111110010011001101101101011000000012121111111212112121212121221222211211111112122222122211122122111222212221111111111111111111111111111", "positions_angstrom": [[2.566, 9.688, 10.947], [3.993, 6.173, 10.104], [5.612, 8.941, 18.82], [2.465, 8.073, 11.053], [3.945, 10.325, 10.382], [8.188, 0.898, 6.833], [1.486, 5.811, 5.184], [2.293, 1.502, 12.624], [1.502, 9.514, 14.695], [5.612, 6.841, 7.181], [10.018, 4.666, 8.444], [5.208, 4.206, 11.264], [8.092, 5.338, 12.63], [2.063, 1.444, 7.804], [8.645, 9.153, 10.548], [3.98, 1.221, 5.856], [5.26, 0.381, 6.426], [0.76, 6.857, 7.5], [5.217, 0.581, 8.027], [10.128, 4.132, 5.937], [8.543, 2.496, 7.16], [6.962, 6.324, 7.98], [1.515, 7.2, 6.094], [6.756, 0.891, 6.021], [4.861, 9.972, 9.135], [0.173, 8.783, 14.071], [10.187, 2.255, 10.877], [7.716, 1.588, 12.263], [9.312, 0.175, 5.859], [0.867, 1.928, 11.945], [6.099, 6.677, 11.543], [1.452, 5.879, 9.774], [3.102, 7.544, 6.307], [9.664, 8.493, 15.292], [2.294, 5.608, 12.137], [2.419, 10.389, 12.385], [6.254, 9.439, 9.748], [9.161, 4.141, 12.685], [1.426, 10.241, 9.963], [0.1, 1.863, 9.358], [6.422, 5.488, 9.26], [4.935, 2.91, 12.181], [1.259, 4.335, 5.898], [4.125, 8.691, 8.442], [10.014, 9.557, 12.821], [7.865, 5.227, 7.114], [2.407, 1.551, 6.174], [0.306, 7.356, 18.42], [7.107, 6.602, 12.795], [0.943, 5.465, 8.321], [9.067, 4.085, 7.193], [7.74, 9.171, 9.185], [6.203, 1.948, 11.852], [0.387, 9.993, 7.724], [8.532, 9.322, 12.174], [8.378, 2.78, 13.2], [1.448, 0.438, 5.478], [8.786, 1.449, 11.046], [8.719, 6.432, 16.822], [7.754, 7.709, 8.412], [9.765, 3.799, 11.204], [8.077, 10.421, 8.178], [5.439, 5.608, 10.533], [2.561, 6.48, 10.766], [0.643, 8.482, 5.541], [5.111, 9.277, 6.102], [0.287, 9.986, 6.1], [4.492, 8.036, 6.985], [2.027, 2.975, 5.44], [0.948, 0.635, 8.725], [1.867, 4.512, 7.401], [10.429, 4.652, 13.578], [8.476, 9.864, 23.233], [1.054, 4.499, 18.91], [4.595, 9.857, 24.72], [10.353, 4.12, 16.684], [10.017, 1.228, 20.645], [2.519, 5.896, 17.365], [6.082, 9.858, 21.047], [2.25, 6.227, 19.424], [3.465, 9.894, 21.069], [4.774, 8.079, 20.609], [0.641, 1.103, 24.33], [2.28, 9.946, 19.422], [7.361, 1.115, 22.95], [5.904, 6.469, 20.394], [0.626, 9.632, 20.462], [5.893, 1.11, 24.344], [3.913, 2.885, 15.426], [3.233, 6.348, 23.239], [2.671, 9.703, 17.264], [1.786, 9.85, 24.758], [5.392, 2.415, 16.604], [4.595, 6.352, 24.721], [3.463, 6.406, 21.141], [1.788, 6.348, 24.758], [8.668, 9.952, 21.109], [7.04, 6.364, 24.772], [1.79, 2.849, 24.757], [3.118, 8.082, 19.246], [4.645, 4.608, 22.756], [0.643, 8.101, 24.335], [4.641, 1.105, 22.758], [0.642, 4.601, 24.334], [2.335, 2.87, 19.452], [0.88, 1.204, 18.916], [4.598, 2.86, 24.713], [0.733, 6.354, 20.728], [7.038, 1.672, 17.235], [9.843, 7.923, 20.5], [3.304, 6.608, 14.324], [4.968, 1.298, 20.661], [3.466, 2.744, 21.15], [10.011, 4.578, 20.643], [9.888, 1.115, 22.746], [6.33, 1.007, 19.022], [9.893, 8.109, 22.751], [4.646, 8.1, 22.761], [9.846, 9.864, 24.704], [5.892, 4.61, 24.346], [8.478, 6.364, 23.239], [2.133, 4.398, 15.156], [7.363, 8.112, 22.953], [7.041, 2.862, 24.766], [7.038, 9.862, 24.763], [8.349, 8.394, 19.124], [5.017, 4.739, 20.735], [0.686, 6.54, 15.901], [2.114, 1.1, 22.942], [9.847, 6.358, 24.712], [8.837, 2.824, 21.091], [8.476, 2.865, 23.235], [3.231, 9.851, 23.241], [10.304, 9.545, 17.396], [4.895, 9.519, 17.041], [8.785, 6.296, 21.126], [9.89, 4.612, 22.75], [2.119, 8.099, 22.949], [7.363, 4.617, 22.955], [2.115, 4.6, 22.944], [8.853, 4.581, 18.95], [9.849, 2.86, 24.706], [5.894, 8.108, 24.348], [3.231, 2.852, 23.236], [7.64, 10.549, 12.772], [10.124, 7.487, 16.774], [4.662, 4.925, 15.878], [3.566, 4.583, 19.374], [4.908, 7.764, 16.218], [1.103, 1.198, 16.389], [10.138, 0.664, 17.494], [3.488, 2.267, 11.804], [0.703, 7.378, 13.444], [2.436, 1.791, 14.208], [7.677, 3.678, 16.74], [3.517, 1.13, 19.163], [8.847, 4.704, 17.286], [4.764, 6.399, 15.15], [5.952, 3.02, 20.617], [3.942, 0.56, 15.701], [2.25, 0.126, 15.806], [2.62, 3.176, 17.263], [7.347, 9.871, 19.612], [4.885, 3.224, 13.756], [7.957, 7.96, 12.826], [8.979, 1.258, 16.439], [1.491, 5.74, 13.831], [0.813, 2.862, 20.821], [8.845, 0.799, 18.917], [1.64, 4.558, 16.903], [6.201, 6.433, 14.128], [6.569, 10.366, 16.588]]}, "run_times": ["melt and quench of 2 cells with the learned potential PET-MAD, 64 runs (172 atoms): 3,737 to 7,446 s each on 4 vCPUs (AMD EPYC, Intel Xeon).", "r²SCAN relaxation, 128 runs (172 atoms): 113 to 1,363 s each on 16 vCPUs (AMD EPYC, Intel Xeon).", "HSE06 single point, 4 runs (172 atoms): 660 to 1,230 s each on 16 vCPUs (AMD EPYC, Intel Xeon)."]}